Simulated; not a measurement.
{"formula": "BaCrP2O7", "space_group": "P-1", "property": "refractive index and optical absorption", "method": {"name": "r²SCAN+U by independent particles, moved to HSE06's gap, without excitons, local fields, phonons or spin–orbit coupling", "program": "dft", "known_error": "We have no test on magnets, and in our tests on 54 other crystals with direct gaps over 1.2 eV, it missed the refractive index measured below the gap by 3% on average."}, "notes": ["In a magnet one shift for all transitions is crude, and those within an ion's own shell, which colour many such crystals, are missing.", "The onsets share the error of HSE06's gap. In our tests on 44 magnetic insulators of 3d metals, HSE06 missed the measured gap, mostly an edge of absorption, by 0.7 eV on average, and was usually too wide.", "The remaining notes are on the crystal's structure and ground state.", "In our tests on oxides, the gap in r²SCAN with a U missed measured ones by 0.5 eV on average, and was about as often too wide as too narrow.", "r²SCAN+U can choose the wrong magnetic order, or give one to a crystal that really has none."], "caution": "Some of these results are doubtful; see the notes after them.", "structure": {"cell": {"a": 5.367, "b": 7.341, "c": 7.6, "alpha": 76.59, "beta": 90.27, "gamma": 86.14}, "sites": [["Ba", "2i", 0.2226, 0.229, 0.4273], ["Cr", "2i", 0.2052, 0.3509, 0.8998], ["P", "2i", 0.2762, 0.8232, 0.9022], ["P", "2i", 0.2865, 0.7352, 0.2897], ["O", "2i", 0.0643, 0.6117, 0.3006], ["O", "2i", 0.0679, 0.6869, 0.907], ["O", "2i", 0.2345, -0.0002, 0.7591], ["O", "2i", 0.2645, 0.8818, 0.0956], ["O", "2i", 0.2749, 0.8469, 0.4333], ["O", "2i", 0.4675, 0.2806, 0.1014], ["O", "2i", 0.4665, 0.3833, 0.7031]], "relaxed_in": "r²SCAN+U (U = 1 eV on Cr)", "starting_structure": "a measured one from the Crystallography Open Database"}, "values": {"refractive_index_at_long_wavelengths": 1.67, "electronic_permittivity": 2.77, "refractive_index_at_589_nm": 1.68, "refractive_index_at_589_nm_by_polarisation": {"at 13° from b": 1.67, "at 23° from c": 1.68, "at 20° from a": 1.69}, "birefringence_at_long_wavelengths": 0.019, "birefringence_at_589_nm": 0.02, "abbe_number": 75, "onset_of_direct_absorption_at_1_per_μm_eV": 4.75, "onset_above_band_gap_eV": 0.08, "onset_of_direct_absorption_at_10_per_μm_eV": 7.6, "direct_absorption_at_589_nm_per_μm": 0, "efficiency_of_an_ideal_solar_cell_0.5_μm_thick_by_direct_absorption_percent": 0.0}, "ground_state": {"method": "r²SCAN+U", "program": "dft", "energy_above_hull_meV_per_atom": 1, "magnetic_order": "antiferromagnetic"}, "notes_on_the_results": {"notes": ["Every transition is moved up by 1.86 eV, which makes the least direct gap 4.73 eV, as in HSE06. The band gap in HSE06 is 4.67 eV, and without phonons nothing is absorbed between the two.", "The transition across r²SCAN+U's least direct gap is forbidden or nearly so: its Kane energy 2|p|²/m is under 0.01 eV. No transition at that point up to 3.0 eV higher has a mean Kane energy of 1 eV.", "Some polarisation reaches 1 per μm at 4.73 eV, but from 5.46 to 6.26 eV none does, and only at 7.17 eV do they all.", "Up to 12 eV, the mean ε₂, smoothed, has peaks of 0.72 at 8.1 eV and 0.90 at 8.7 eV.", "A weaker band lies below the main absorption, and the onset at 1 per μm may be either's."]}, "run_times": {"this_property": ["HSE06 single point with band energies (44 atoms, 12 k-points, bands at 2 k-points, spin-polarised): 10 min on 16 vCPUs (AMD EPYC).", "r²SCAN+U single point with independent-particle optics, 2 runs (44 atoms, 72 k-points, spin-polarised): 2.8 min (1 k-point for the optics, 108 empty bands) and 30 min (167 empty bands) on 16 vCPUs.", "Together these used 11 vCPU-hours."]}}